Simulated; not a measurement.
{"material": "amorphous Al₃₄Ti₁₃Te₅₃ oxide", "nominal_atomic_percent": {"Al": 12.01, "O": 64.66, "Te": 18.73, "Ti": 4.59}, "how_its_cells_were_made": "The learned potential PET-MAD-S 1.6 cooled 6 melts of about 100 atoms (starting temperature 2800 to 3300 K) at 62 to 73 K/ps, with its pressure corrected to DFT's, to 45% of their starting temperature, and then to 300 K in a few ps. VASP, in r²SCAN+rVV10 without spin, then relaxed each glass's atoms and volume at 0 K. Springs kept the hot anions from pairing. So fast a quench leaves more disorder than a real glass has, and the composition may really crystallise or unmix.", "cell": "Number 5 of 6. One cell's values scatter about the glass's.", "atoms_in_the_cell": {"Al": 12, "O": 66, "Te": 19, "Ti": 5}, "structure": {"method": "A learned potential's quench, last relaxed in r²SCAN+rVV10 by our DFT code.", "cubic_cell_side_angstrom": 11.265, "positions_angstrom": {"Al": [[9.21, 9.99, 6.64], [4.83, 9.51, 6.32], [5.96, 8.54, 2.64], [1.75, 5.12, 0.42], [5.72, 7.36, 8.13], [2.8, 8.33, 8.81], [3.47, 5.34, 9.4], [5.13, 5.79, 4.55], [7.63, 2.48, 11.18], [5.28, 4.57, 1.71], [6.13, 4.46, 8.99], [2.55, 5.18, 3.13]], "O": [[8.84, 8.28, 6.73], [0.05, 10.5, 10.97], [3.23, 6.0, 11.02], [8.47, 5.23, 3.14], [3.6, 0.88, 4.02], [4.1, 11.12, 1.39], [4.41, 8.46, 7.66], [1.49, 8.08, 6.55], [0.84, 5.44, 6.45], [11.23, 5.44, 0.5], [4.34, 5.23, 3.04], [10.56, 7.17, 4.94], [2.51, 3.91, 4.36], [6.43, 4.59, 4.77], [1.97, 6.58, 4.29], [5.79, 7.35, 4.09], [1.11, 8.03, 9.64], [7.29, 0.73, 3.24], [5.5, 10.08, 3.63], [8.67, 1.39, 0.9], [10.09, 1.0, 3.05], [6.55, 9.82, 1.28], [6.31, 5.93, 1.2], [10.39, 1.92, 7.92], [9.7, 8.66, 9.51], [2.76, 6.52, 8.25], [7.92, 4.98, 8.79], [1.67, 8.77, 0.99], [6.08, 1.37, 0.14], [1.71, 3.85, 1.82], [6.89, 8.46, 8.83], [7.84, 10.58, 10.34], [2.07, 6.29, 1.81], [0.91, 9.3, 4.08], [6.5, 3.39, 2.25], [6.4, 3.58, 7.43], [10.81, 3.15, 10.32], [4.13, 2.53, 6.22], [8.73, 3.95, 0.46], [6.38, 3.6, 10.54], [1.07, 1.26, 9.54], [6.86, 1.69, 5.64], [9.09, 5.55, 6.28], [4.12, 3.63, 0.81], [7.7, 7.93, 2.45], [10.16, 3.15, 5.07], [5.31, 11.2, 6.24], [6.54, 9.21, 5.83], [8.5, 11.22, 7.69], [8.54, 10.58, 5.08], [3.63, 1.22, 10.29], [1.34, 1.85, 6.07], [1.61, 1.15, 1.07], [1.82, 4.34, 9.96], [3.49, 9.49, 5.21], [4.42, 8.19, 1.86], [1.04, 1.87, 3.62], [8.2, 2.04, 9.5], [5.26, 6.0, 9.09], [4.32, 3.74, 9.18], [10.91, 10.05, 6.99], [6.48, 6.67, 6.68], [3.96, 5.81, 5.83], [3.68, 8.54, 10.36], [2.3, 9.97, 8.14], [10.45, 4.55, 8.24]], "Te": [[5.62, 1.81, 7.11], [7.58, 3.56, 3.76], [7.51, 7.58, 5.43], [0.45, 2.41, 1.88], [1.46, 9.99, 6.42], [9.44, 0.67, 9.14], [8.09, 6.31, 1.61], [9.91, 4.86, 10.55], [8.7, 0.06, 2.18], [2.02, 0.14, 10.71], [8.72, 3.98, 7.4], [10.91, 1.51, 5.09], [0.55, 7.6, 3.5], [0.72, 3.06, 8.73], [10.63, 6.67, 6.81], [5.44, 10.8, 0.1], [3.59, 10.38, 3.36], [0.08, 8.62, 11.06], [8.0, 8.72, 10.28]], "Ti": [[4.67, 2.69, 10.7], [2.77, 2.3, 4.97], [3.19, 7.71, 0.65], [6.83, 11.13, 4.92], [2.4, 6.42, 6.37]]}}, "density": {"method": "The volume that VASP's r²SCAN+rVV10 gave after the learned potential's quench.", "known_error": "It was 4% from the measured density (root mean square) in 45 oxide glasses and dense films.", "g_per_cm3": 4.7}, "thermal_conductivity": {"method": "Calculated by the harmonic theory of Allen and Feldman, in r²SCAN+rVV10 without spin, by our plane-wave PAW DFT code. That relaxed the cell's atoms again at its volume, to 0.003 eV/Å, and found its force constants by perturbation theory, at 500 eV and Γ. They were interpolated to 4×4×4 wavevectors, with the long-ranged forces of the Born charges. A mode's diffusivity sums its couplings to the others by the heat flux, and we gave that sum's delta function a Gaussian's standard deviation of 1.1 meV, which is four spacings of the lower half of the modes. The modes have Bose–Einstein statistics, and the structure is frozen at every temperature. Anharmonicity, the long free paths of sound waves, any electrons' heat and a film's interfaces are left out.", "known_error": "It usually reads low, and it failed its check on films. For about 55 bulk oxide glasses at room temperature, it gave a median 0.8 of the measured value, and 0.65 to 1.1 for eight in ten. About a quarter of those were measured as diffusivities, which we multiplied by our own heat capacities. For 19 oxide and nitride films the median was 0.8 too, but that range was 0.5 to 1.6, and it predicted the changes between one laboratory's films no better than assuming none. In–Zn and In–Ga–Zn oxides read 0.45 to 0.75, and no oxide of Hf or Zr could be checked. Other temperatures are nearly unchecked, and the cold values can be much lower still, as Si₃N₄'s was at 100 K.", "at_300_k_w_per_m_k": 0.657, "along_x_y_and_z_at_300_k_w_per_m_k": [0.733, 0.621, 0.615], "by_temperature_w_per_m_k": {"100 K": 0.33, "150 K": 0.453, "200 K": 0.543, "250 K": 0.609, "300 K": 0.657, "400 K": 0.718, "500 K": 0.754, "600 K": 0.775}}, "dielectric_response": {"method": "Perturbation theory in r²SCAN+rVV10 by our DFT code, on a shifted 2×2×2 mesh, with the ions' part from the harmonic modes at Γ. One soft mode can dominate that part in a cell.", "known_error": "These weren't themselves checked against measurements. In 356 oxide cells both constants were a median 2% above those of a method in VASP, whose static constant erred by about 25% against measured oxides. That one was 1.6 to 1.8 times too high for five of nine films with much La or Zr, and only 0.4 to 0.6 of the four highest measured constants, those of Nb₂O₅, SrTa₂O₆, LaLuO₃ and a bismuth borate.", "electronic_dielectric_constant": 4.05, "static_dielectric_constant": 16.4, "mean_born_charges_e": {"Al": 3.21, "O": -2.1, "Te": 4.1, "Ti": 4.41}}, "run_times": ["r²SCAN+rVV10 relaxation, perturbation theory with a field and Allen–Feldman sums in our DFT code (102 atoms): 698 s on 16 vCPUs (AMD EPYC)."]}